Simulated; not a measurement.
{"formula": "Pd8AgAs2", "space_group": "C2/m", "property": "relaxed structure and formation energy", "method": {"name": "r²SCAN", "program": "dft", "known_error": "On alloys and other crystals with few anions or none in our tests, it missed measured formation enthalpies by 0.05 eV per atom and volumes by 1.5% on average. Its competing phases and elements may have used any of our builds. Put on one zero, their energies agreed within 0.13 meV per atom in nine of ten, but about one magnetic run in fifty ended in another state."}, "notes": ["A learned potential took the relaxation's first steps, and DFT finished it. No distortion of lower symmetry was looked for, except any that an order of spins or orbitals brings, so the crystal may be unstable against one.", "The hull is built from a list of measured and predicted phases of these elements, in the same method. Most of those were relaxed by a learned potential and then loosely by DFT, which in a few left the potential's cell as it was.", "In our tests the cohesive energies of 22 transition metals missed by 0.4 eV per atom on average, and a compound carries its elements' errors in proportion.", "The states at the Fermi level are averaged over about 0.1 eV.", "A label such as Pd1 counts that element's sites, in the structure's order.", "The formation energy is relative to fcc Pd (ferromagnetic in r²SCAN, unlike the real metal; the moments lower that metal by about 10 meV per Pd atom), fcc Ag and black As (not its usual form).", "Our list of phases has no other structure of this formula, so none was compared."], "values": {"formation_energy_eV_per_atom": -0.254, "energy_above_hull_meV_per_atom": 38, "cohesive_energy_eV_per_atom": 4.02, "band_gap_eV": 0.0, "states_at_fermi_level_per_eV_per_atom": 0.41, "unenhanced_sommerfeld_coefficient_mJ_per_K2_per_mol_of_atoms": 0.96, "density_g_per_cm3": 10.49, "volume_Å3_per_atom": 15.96, "magnetic_order": "none", "dimensions_of_bonding": 3, "is_polar": false, "nearest_neighbours_Å": {"Pd–As": 2.4, "Pd–Ag": 2.69}, "neighbours": {"Pd1": "2 As at 2.40 Å (138° apart), 1 Ag at 2.69 Å and 8 Pd (2 at 2.86, 4 at 2.94 and 2 at 3.13 Å)", "Pd2": "2 As at 2.45 Å, 8 Pd at 2.68 to 3.13 Å and 1 Ag at 2.72 Å", "Pd3": "2 As at 2.48 and 2.58 Å, 8 Pd at 2.77 to 3.04 Å and 2 Ag at 2.97 and 2.98 Å", "Ag": "12 Pd at 2.69 to 2.98 Å [cuboctahedron]", "As": "8 Pd at 2.40 to 2.58 Å [AsPd₈ square antiprism]"}, "lowest_mixture_of_other_formulas": [{"formula": "Pd5AgAs", "space_group": "P4/mmm", "share_of_atoms": 0.636, "formation_energy_eV_per_atom": -0.247, "structure_is_by_analogy": true}, {"formula": "Pd3As", "space_group": "I-4", "share_of_atoms": 0.364, "formation_energy_eV_per_atom": -0.368, "structure_is_from": "the Materials Project"}], "energy_above_that_mixture_meV_per_atom": 38}, "structure": {"cell": {"a": 7.423, "b": 11.031, "c": 4.471, "beta": 106.44}, "sites": [["Pd", "4g", 0, 0.244, 0], ["Pd", "4i", 0.3816, 0, 0.1774], ["Pd", "8j", 0.1952, 0.1256, 0.5922], ["Ag", "2a", 0, 0, 0], ["As", "4h", 0, 0.3223, 0.5]], "relaxed_in": "r²SCAN", "before_relaxation": {"source": "a calculated one from the Alexandria database", "space_group": "C2/m", "cell": {"a": 7.482, "b": 11.113, "c": 4.536, "beta": 106.57}, "sites": [["Pd", "4g", 0, 0.2442, 0], ["Pd", "4i", 0.3834, 0, 0.1802], ["Pd", "8j", 0.1962, 0.1256, 0.594], ["Ag", "2a", 0, 0, 0], ["As", "4h", 0, 0.3207, 0.5]]}}, "notes_on_the_results": {"notes": ["No lower state came from starting with parallel spins."]}, "run_times": {"relaxation_and_ground_state": ["The learned potential PET-MAD, first guess at the structure, which DFT may not use (11 atoms): 11 s on 4 vCPUs (Intel Xeon).", "r²SCAN single point, 2 runs (11 atoms): 13 s (54 k-points, spin-polarised) and 19 s (200 k-points, light settings) on 4 vCPUs.", "r²SCAN single point, 3 runs (11 atoms): from 12 s (200 k-points, spin-polarised, light settings) to 15 s (540 k-points) on 16 vCPUs (Intel Xeon), summing to 39 s.", "r²SCAN relaxation (11 atoms, 224 k-points, 5 steps): 13 s on 16 vCPUs (Intel Xeon).", "r²SCAN single point with band energies (11 atoms, 288 k-points, bands at 382 k-points): 39 s on 16 vCPUs (Intel Xeon).", "Together these used 27 vCPU-minutes."]}}